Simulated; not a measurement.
{"formula": "Ga3AlN4", "space_group": "Pm", "property": "orbital make-up of the electronic states", "method": {"name": "r²SCAN, with Löwdin's projections of the states", "program": "our DFT code", "known_error": "In our tests on 61 crystals, our DFT code and VASP agreed within 0.05 eV on a centre and 1 point on a share nine times in ten, but another choice of orbitals often changes a share by 10 to 60% of itself, and typically moves a centre by 0.1 eV, or by 0.3 for an early metal's d and 0.7 for a metal's p."}, "notes": ["Our DFT code projects the states on free atoms' orbitals, made orthogonal by Löwdin's method, and our own script averages over energy, so counts and shares are approximate.", "A shell's centre is the mean energy of the middle 80% of its filled states, over all its element's atoms, and its marks are the means around their 10% and 90% points. Its count includes its share of the bonds, so a formally empty shell has one too.", "What a shell has below the lowest energy that is counted, as in the 2s bands of N, O and F, is left out, so its count can be short.", "Energies are from the valence-band top, and states are counted down to −12 eV, or −17 for Ga 4s. A shell may have gaps between its marks, so its centre is a mean and needn't be a level. Weight in a distant band can pull a mark far out, and the centre too.", "The shares of the highest filled and the lowest empty state are means over any states that are degenerate with them. Those within 0.3 eV can differ, since a flatter band nearby can outweigh that state.", "The remaining notes are on the crystal's structure and ground state.", "The gap in r²SCAN is typically 20 to 30% too narrow, by our tests."], "caution": "Some of these results are doubtful; see the notes after them.", "structure": {"cell": {"a": 5.139, "b": 3.163, "c": 5.477, "beta": 90.04}, "sites": [["Ga", "1a", 0, 0, 0], ["Ga", "1a", 0.4993, 0, 0.6653], ["Ga", "1b", 0.0001, 0.5, 0.4964], ["Al", "1b", 0.4987, 0.5, 0.1642], ["N", "1a", 0.3819, 0, 0.0055], ["N", "1a", 0.879, 0, 0.6653], ["N", "1b", 0.3798, 0.5, 0.4909], ["N", "1b", 0.8675, 0.5, 0.1642]], "relaxed_in": "r²SCAN", "starting_structure": "a calculated one from the Materials Project"}, "values": {"filled_shells": {"Ga 4s": {"electrons_per_atom": 0.7, "centre_eV": -7.17, "lower_mark_eV": -15.7, "upper_mark_eV": -3.2}, "Ga 4p": {"electrons_per_atom": 1.0, "centre_eV": -3.24, "lower_mark_eV": -6.8, "upper_mark_eV": -1.2}, "Al 3p": {"electrons_per_atom": 0.8, "centre_eV": -3.3, "lower_mark_eV": -6.0, "upper_mark_eV": -1.4}, "N 2p": {"electrons_per_atom": 4.3, "centre_eV": -2.71, "lower_mark_eV": -5.7, "upper_mark_eV": -0.9}}, "shares_within_0.3_eV_of_the_valence_band_top_percent": {"N 2p": 92, "Ga 4p": 3, "the rest": 4}, "shares_within_0.3_eV_of_the_conduction_band_bottom_percent": {"Ga 4s": 39, "N 2p": 7, "Ga 4p": 3, "Al 3p": 1, "the rest": 50}, "shares_of_the_highest_filled_state_percent": {"N 2p": 94, "Ga 4p": 2, "the rest": 4}, "shares_of_the_lowest_empty_state_percent": {"Ga 4s": 44, "N 2p": 2, "the rest": 54}}, "ground_state": {"method": "r²SCAN", "program": "our DFT code", "energy_above_hull_meV_per_atom": 4, "magnetic_order": "none"}, "notes_on_the_results": {"notes": ["The rest of the states lies in shells that aren't named, such as most elements' outer s, or in no orbital, as between the atoms. At the conduction-band bottom it is so large that the named shells are a poor description.", "The remaining notes are on the crystal's structure and ground state.", "An estimate puts this formula's other structure higher. It rests on a stored DFT result in our DFT code's r²SCAN."]}, "run_times": {"this_property": ["Our DFT code, r²SCAN single point with density of states (8 atoms, 200 k-points, 1,980-point k-mesh for the density of states): 21 s on 16 vCPUs (Intel Xeon)."]}}